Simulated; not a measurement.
{"formula": "NbV2Fe3", "space_group": "P4/mmm", "property": "Bader charges", "method": {"name": "r²SCAN, with Bader's analysis of the density", "program": "our DFT code", "known_error": "In our tests on over 100 crystals, our DFT code's and VASP's mean charges of an element differed by 0.01 e in the median, and by about 0.3 e at most, in perchlorates, where our DFT code's match a calculation with all the electrons."}, "notes": ["A Bader charge is not an oxidation state: in a salt it's usually smaller, and in an alloy it also counts how the atoms share the space.", "Our own script averages the atoms' charges, and gives any maximum of the density on a bond between two like atoms of a non-metal or metalloid to those atoms.", "Electrons between the atoms, as in an electride, count as an atom's unless the density has a maximum there.", "The remaining notes are on the crystal's structure and ground state.", "r²SCAN puts the magnetic metals Cr, Fe and Co too low in energy beside many of their compounds, so one that has been made can seem unstable, most of all where that element is among its competing phases.", "r²SCAN can give a metal moments that are too large, or that the real one lacks, and can choose the wrong order."], "values": {"mean_charges_e": {"Nb": 0.69, "V": 0.81, "Fe": -0.77}, "mean_basin_volumes_Å3": {"Nb": 14.9, "V": 10.6, "Fe": 14.5}}, "structure": {"cell": {"a": 2.958, "c": 9.118}, "sites": [["Nb", "1a", 0, 0, 0], ["V", "2g", 0, 0, 0.3393], ["Fe", "1d", 0.5, 0.5, 0.5], ["Fe", "2h", 0.5, 0.5, 0.1882]], "relaxed_in": "r²SCAN", "starting_structure": "a calculated one from the Alexandria database"}, "ground_state": {"method": "r²SCAN", "program": "our DFT code", "energy_above_hull_meV_per_atom": 88, "magnetic_order": "ferrimagnetic"}, "run_times": {"this_property": ["Our DFT code, r²SCAN single point with Bader charges (6 atoms, 1,152 k-points, spin-polarised): 66 s on 4 vCPUs (AMD EPYC)."]}}